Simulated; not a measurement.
{"formula": "NaTl2TmF6", "space_group": "C2/m", "property": "refractive index and optical absorption", "method": {"name": "r²SCAN by independent particles, moved to HSE06's gap, without excitons, local fields, phonons or spin–orbit coupling", "program": "our DFT code", "known_error": "We have no test with 4f electrons held in the core, and in our tests on 54 other crystals with direct gaps over 1.2 eV, it missed the refractive index measured below the gap by 3% on average."}, "notes": ["If p, d or f levels of Tl form a band edge, spin–orbit coupling mixes them, which can shrink the spread between polarisations. The 4f electrons of Tm are held in the core, so every transition from or to them is missing, and the real crystal can absorb light below these onsets.", "The onsets share the error of HSE06's gap. In our tests on ten halides of Tl or Pb, HSE06 without spin–orbit coupling missed the measured gap by 0.3 eV on average, either way.", "In our tests on five halides of Tl or Pb, HSE06's gap with the coupling was 0.4 to 1.0 eV narrower than the measured one.", "Coordinates of k are in the reciprocal axes of the conventional cell.", "The remaining notes are on the crystal's structure and ground state.", "Tm is calculated as trivalent, with its 4f electrons held in the core, so their moment and levels are left out. Its PAW file is pslibrary's, regenerated with an added f projector that was set by agreement with VASP.", "Tm's empty 4f level may really lie below the conduction band, and narrow the gap.", "The gap in r²SCAN is usually too narrow, unless a real 4f level lies inside it.", "With spin–orbit coupling a gap in r²SCAN is usually too narrow, so it needn't be nearer the real one than the gap without.", "The ground state's values with spin–orbit coupling are our DFT code's without it, plus the changes that VASP finds in r²SCAN, since our DFT code can't add it with our PAW files that hold 4f electrons in the core."], "caution": "Some of these results are doubtful; see the notes after them.", "values": {"refractive_index_at_long_wavelengths": 1.7, "electronic_permittivity": 2.9, "refractive_index_at_589_nm": 1.73, "birefringence_at_long_wavelengths": 0.002, "birefringence_at_589_nm": 0.002, "abbe_number": 36, "onset_of_direct_absorption_at_1_per_μm_eV": 5.57, "onset_above_band_gap_eV": 0.01, "onset_of_direct_absorption_at_10_per_μm_eV": 5.8, "direct_absorption_at_589_nm_per_μm": 0, "efficiency_of_an_ideal_solar_cell_0.5_μm_thick_by_direct_absorption_percent": 0.0}, "structure": {"cell": {"a": 10.698, "b": 6.167, "c": 6.212, "beta": 125.47}, "sites": [["Na", "2a", 0, 0, 0], ["Tl", "4i", 0.2498, 0, 0.7454], ["Tm", "2d", 0, 0.5, 0.5], ["F", "4i", 0.2584, 0, 0.2114], ["F", "8j", 0.026, 0.2571, 0.2857]], "relaxed_in": "r²SCAN", "starting_structure": "a calculated one from the Alexandria database"}, "ground_state": {"method": "r²SCAN", "program": "our DFT code", "energy_above_hull_meV_per_atom": 20, "magnetic_order_without_4f_moments": "none"}, "notes_on_the_results": {"notes": ["Every transition is moved up by 0.72 eV, which makes the least direct gap 5.56 eV, as in HSE06. That is also its band gap.", "The transition across r²SCAN's least direct gap, at the zone-boundary point k = (1, 0, 0), is allowed: its Kane energy 2|p|²/m is 3.98 eV, as a mean over polarisations.", "Some polarisation reaches 1 per μm at 5.56 eV, and at 5.70 eV all of them do, a spread of 0.14 eV. The first polarisation lies perpendicular to the bc plane and the last along b, 90° apart.", "Up to 13 eV, the mean ε₂, smoothed by 0.1 eV, has peaks of 3.6 at 7.0 eV, 4.6 at 8.5 eV, 3.3 at 10.4 eV and 2.0 at 11.3 eV.", "Spin–orbit coupling, which is left out, narrows the least direct gap by an estimated 0.19 eV, and may move the onsets by as much.", "The remaining notes are on the crystal's structure and ground state.", "The crystal's relaxation began in space group P2_1/c with 20 atoms in the primitive cell, and ended within 0.03 Å of the higher symmetry of space group C2/m.", "The ground state's band edges weren't searched for again with spin–orbit coupling, so its gap with that may be too wide."]}, "run_times": {"this_property": ["Our DFT code, HSE06 single point with band energies, 2 runs (10 atoms, 3×3×3 k-mesh): 19 s (bands at 1 k-point) and 37 s (bands at 5 k-points) on 16 vCPUs (Intel Xeon).", "Our DFT code, r²SCAN single point with independent-particle optics (10 atoms, 5×5×5 k-mesh, 84 bands, k·p interpolation between the k-points): 68 s on 4 vCPUs (Intel Xeon).", "Our DFT code, r²SCAN single point with independent-particle optics (10 atoms, 5×5×5 k-mesh, 1 k-point for the optics, 27 empty bands): 26 s on 4 vCPUs (Intel Xeon).", "Together these used 21 vCPU-minutes."]}}